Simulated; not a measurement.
{"series": "Ions by the loss of X from SiEtX2, in the gas", "what_changes": "the ligand X", "about": "These values are gathered from the members' own records, and the series may have further members that aren't given here. A pair of members is compared in the methods that have both. The methods disagree on it if two put it in opposite orders, each by more than any stated margin, and it's otherwise too close to tell if one is within that margin. Signs are counted likewise. A percentage is null where the mean size is within the margin. Agreement between methods doesn't show that they're right.", "quantities": [{"quantity": "the threshold at 0 K of dissociative attachment, with the electron on what is lost, in eV", "methods_and_checks": ["A threshold is the least energy that an electron has to bring for the parts at rest, with no barrier or resonance calculated, and a negative one means that the step gives out energy. Single points in PySCF, in a triple-zeta basis with diffuse functions (quadruple zeta for CCSD(T)), on ωB97X-D3(BJ) structures, with a shared spin–orbit shift and, unless the value is vertical, zero-point energy. A member may never have been made. Each ion has the lowest form that any start reached. Other isomers weren't searched for, and may lie lower. Thresholds of attachment aren't checked against measurements."], "members": [{"member": "e⁻ + SiH2Et → SiHEt + H⁻ (X = H)", "ωB97M-V": 1.99, "PBE0-D3(BJ)": 2.35, "r²SCAN-D4": 2.41, "B2GP-PLYP-D3(BJ)": 2.42, "CCSD(T)": 2.17}, {"member": "e⁻ + SiMe2Et → SiMeEt + CH3⁻ (X = Me)", "ωB97M-V": 2.51, "PBE0-D3(BJ)": 2.89, "r²SCAN-D4": 2.92, "B2GP-PLYP-D3(BJ)": 2.72, "CCSD(T)": 2.58}, {"member": "e⁻ + SiEtF2 → SiEtF + F⁻ (X = F)", "ωB97M-V": 1.71, "PBE0-D3(BJ)": 2.01, "r²SCAN-D4": 2.2, "B2GP-PLYP-D3(BJ)": 1.88, "CCSD(T)": 1.85}, {"member": "e⁻ + SiEtCl2 → SiEtCl + Cl⁻ (X = Cl)", "ωB97M-V": -0.3, "PBE0-D3(BJ)": 0.04, "r²SCAN-D4": 0.14, "B2GP-PLYP-D3(BJ)": -0.1, "CCSD(T)": -0.2}, {"member": "e⁻ + SiEt(NMe2)2 → SiEt(NMe2) + NMe2⁻ (X = NMe2, dimethylamido)", "ωB97M-V": 1.67, "PBE0-D3(BJ)": 1.89, "r²SCAN-D4": 1.88, "B2GP-PLYP-D3(BJ)": 1.82, "CCSD(T)": 1.75}, {"member": "e⁻ + SiEt(OMe)2 → SiEt(OMe) + OCH3⁻ (X = OMe, methoxo)", "ωB97M-V": 1.71, "PBE0-D3(BJ)": 1.94, "r²SCAN-D4": 2.03, "B2GP-PLYP-D3(BJ)": 1.9, "CCSD(T)": 1.83}], "agreement": {"margin": 0.05, "all methods": {"on_each_member's_sign": {"agree": 5, "disagree": 1}, "on_each_pair's_order": {"agree": 12, "disagree": 0, "too_close_to_tell": 3}}, "PBE0-D3(BJ) against ωB97M-V": {"on_each_member's_sign": {"agree": 5, "disagree": 0, "too_close_to_tell": 1}, "on_each_pair's_order": {"agree": 12, "disagree": 0, "too_close_to_tell": 3}, "mean_difference": 0.305, "mean_absolute_difference_as_percent_of_the_mean_size": 18.5, "mean_absolute_difference_in_changes_between_members_as_percent_of_their_mean_size": 8.2}, "r²SCAN-D4 against ωB97M-V": {"on_each_member's_sign": {"agree": 5, "disagree": 1}, "on_each_pair's_order": {"agree": 12, "disagree": 0, "too_close_to_tell": 3}, "mean_difference": 0.382, "mean_absolute_difference_as_percent_of_the_mean_size": 23.2, "mean_absolute_difference_in_changes_between_members_as_percent_of_their_mean_size": 11.8}, "B2GP-PLYP-D3(BJ) against ωB97M-V": {"on_each_member's_sign": {"agree": 6, "disagree": 0}, "on_each_pair's_order": {"agree": 12, "disagree": 0, "too_close_to_tell": 3}, "mean_difference": 0.225, "mean_absolute_difference_as_percent_of_the_mean_size": 13.7, "mean_absolute_difference_in_changes_between_members_as_percent_of_their_mean_size": 10.2}, "CCSD(T) against ωB97M-V": {"on_each_member's_sign": {"agree": 6, "disagree": 0}, "on_each_pair's_order": {"agree": 12, "disagree": 0, "too_close_to_tell": 3}, "mean_difference": 0.115, "mean_absolute_difference_as_percent_of_the_mean_size": 7.0, "mean_absolute_difference_in_changes_between_members_as_percent_of_their_mean_size": 5.0}}}, {"quantity": "the threshold at 0 K of dissociative ionisation, in eV", "methods_and_checks": ["A threshold is the least energy that an electron has to bring for the parts at rest, with no barrier or resonance calculated, and a negative one means that the step gives out energy. Single points in PySCF, in a triple-zeta basis with diffuse functions (quadruple zeta for CCSD(T)), on ωB97X-D3(BJ) structures, with a shared spin–orbit shift and, unless the value is vertical, zero-point energy. A member may never have been made. Each ion has the lowest form that any start reached. Other isomers weren't searched for, and may lie lower. The check that follows covers only the members that are marked as within it. On 16 measured thresholds of dissociative ionisation (of halomethanes, three hydrides and three carbonyls), ωB97M-V is off by a mean of 0.25 eV (2.1%), which passes the limit of 3% that was set beforehand, as do its trends."], "members": [{"member": "e⁻ + SiH2Et → SiHEt⁺ + H + 2 e⁻ (X = H)", "ωB97M-V": 10.81, "PBE0-D3(BJ)": 10.81, "r²SCAN-D4": 10.88, "B2GP-PLYP-D3(BJ)": 10.87, "CCSD(T)": 11.01}, {"member": "e⁻ + SiMe2Et → SiMeEt⁺ + CH3 + 2 e⁻ (X = Me)", "ωB97M-V": 10.2, "PBE0-D3(BJ)": 10.27, "r²SCAN-D4": 10.15, "B2GP-PLYP-D3(BJ)": 10.2, "CCSD(T)": 10.37}, {"member": "e⁻ + SiEtF2 → SiEtF⁺ + F + 2 e⁻ (X = F)", "ωB97M-V": 13.56, "PBE0-D3(BJ)": 13.58, "r²SCAN-D4": 13.73, "B2GP-PLYP-D3(BJ)": 13.66, "CCSD(T)": 13.79}, {"member": "e⁻ + SiEtCl2 → SiEtCl⁺ + Cl + 2 e⁻ (X = Cl)", "ωB97M-V": 11.66, "PBE0-D3(BJ)": 11.75, "r²SCAN-D4": 11.79, "B2GP-PLYP-D3(BJ)": 11.67, "CCSD(T)": 11.76}, {"member": "e⁻ + SiEt(NMe2)2 → SiEt(NMe2)⁺ + NMe2 + 2 e⁻ (X = NMe2, dimethylamido)", "ωB97M-V": 9.63, "PBE0-D3(BJ)": 9.58, "r²SCAN-D4": 9.48, "B2GP-PLYP-D3(BJ)": 9.62, "CCSD(T)": 9.77}, {"member": "e⁻ + SiEt(OMe)2 → SiEt(OMe)⁺ + OCH3 + 2 e⁻ (X = OMe, methoxo)", "ωB97M-V": 10.93, "PBE0-D3(BJ)": 10.89, "r²SCAN-D4": 10.9, "B2GP-PLYP-D3(BJ)": 11.03, "CCSD(T)": 11.19}], "agreement": {"margin": 0.05, "all methods": {"on_each_member's_sign": {"agree": 6, "disagree": 0}, "on_each_pair's_order": {"agree": 14, "disagree": 0, "too_close_to_tell": 1}}, "PBE0-D3(BJ) against ωB97M-V": {"on_each_member's_sign": {"agree": 6, "disagree": 0}, "on_each_pair's_order": {"agree": 15, "disagree": 0}, "mean_difference": 0.015, "mean_absolute_difference_as_percent_of_the_mean_size": 0.4, "mean_absolute_difference_in_changes_between_members_as_percent_of_their_mean_size": 4.3}, "r²SCAN-D4 against ωB97M-V": {"on_each_member's_sign": {"agree": 6, "disagree": 0}, "on_each_pair's_order": {"agree": 14, "disagree": 0, "too_close_to_tell": 1}, "mean_difference": 0.0233, "mean_absolute_difference_as_percent_of_the_mean_size": 0.9, "mean_absolute_difference_in_changes_between_members_as_percent_of_their_mean_size": 9.3}, "B2GP-PLYP-D3(BJ) against ωB97M-V": {"on_each_member's_sign": {"agree": 6, "disagree": 0}, "on_each_pair's_order": {"agree": 15, "disagree": 0}, "mean_difference": 0.0433, "mean_absolute_difference_as_percent_of_the_mean_size": 0.4, "mean_absolute_difference_in_changes_between_members_as_percent_of_their_mean_size": 3.7}, "CCSD(T) against ωB97M-V": {"on_each_member's_sign": {"agree": 6, "disagree": 0}, "on_each_pair's_order": {"agree": 15, "disagree": 0}, "mean_difference": 0.183, "mean_absolute_difference_as_percent_of_the_mean_size": 1.6, "mean_absolute_difference_in_changes_between_members_as_percent_of_their_mean_size": 4.6}}}, {"quantity": "the threshold at 0 K of dissociative attachment, with the electron on what remains, in eV", "methods_and_checks": ["A threshold is the least energy that an electron has to bring for the parts at rest, with no barrier or resonance calculated, and a negative one means that the step gives out energy. Single points in PySCF, in a triple-zeta basis with diffuse functions (quadruple zeta for CCSD(T)), on ωB97X-D3(BJ) structures, with a shared spin–orbit shift and, unless the value is vertical, zero-point energy. A member may never have been made. Each ion has the lowest form that any start reached. Other isomers weren't searched for, and may lie lower. Thresholds of attachment aren't checked against measurements."], "members": [{"member": "e⁻ + SiH2Et → SiHEt⁻ + H (X = H)", "ωB97M-V": 2.08, "PBE0-D3(BJ)": 2.05, "r²SCAN-D4": 2.09, "B2GP-PLYP-D3(BJ)": 2.15, "CCSD(T)": 2.07}, {"member": "e⁻ + SiMe2Et → SiMeEt⁻ + CH3 (X = Me)", "ωB97M-V": 2.19, "PBE0-D3(BJ)": 2.22, "r²SCAN-D4": 2.07, "B2GP-PLYP-D3(BJ)": 2.21, "CCSD(T)": 2.13}, {"member": "e⁻ + SiEtF2 → SiEtF⁻ + F (X = F)", "ωB97M-V": 4.7, "PBE0-D3(BJ)": 4.65, "r²SCAN-D4": 4.82, "B2GP-PLYP-D3(BJ)": 4.81, "CCSD(T)": 4.75}, {"member": "e⁻ + SiEtCl2 → SiEtCl⁻ + Cl (X = Cl)", "ωB97M-V": 2.5, "PBE0-D3(BJ)": 2.56, "r²SCAN-D4": 2.62, "B2GP-PLYP-D3(BJ)": 2.54, "CCSD(T)": 2.43}, {"member": "e⁻ + SiEt(NMe2)2 → SiEt(NMe2)⁻ + NMe2 (X = NMe2, dimethylamido)", "ωB97M-V": 2.31, "PBE0-D3(BJ)": 2.27, "r²SCAN-D4": 2.17, "B2GP-PLYP-D3(BJ)": 2.41, "CCSD(T)": 2.34}, {"member": "e⁻ + SiEt(OMe)2 → SiEt(OMe)⁻ + OCH3 (X = OMe, methoxo)", "ωB97M-V": 3.09, "PBE0-D3(BJ)": 3.01, "r²SCAN-D4": 3.03, "B2GP-PLYP-D3(BJ)": 3.26, "CCSD(T)": 3.18}], "agreement": {"margin": 0.05, "all methods": {"on_each_member's_sign": {"agree": 6, "disagree": 0}, "on_each_pair's_order": {"agree": 13, "disagree": 0, "too_close_to_tell": 2}}, "PBE0-D3(BJ) against ωB97M-V": {"on_each_member's_sign": {"agree": 6, "disagree": 0}, "on_each_pair's_order": {"agree": 14, "disagree": 0, "too_close_to_tell": 1}, "mean_difference": -0.0183, "mean_absolute_difference_as_percent_of_the_mean_size": 1.7, "mean_absolute_difference_in_changes_between_members_as_percent_of_their_mean_size": 5.9}, "r²SCAN-D4 against ωB97M-V": {"on_each_member's_sign": {"agree": 6, "disagree": 0}, "on_each_pair's_order": {"agree": 14, "disagree": 0, "too_close_to_tell": 1}, "mean_difference": -0.0117, "mean_absolute_difference_as_percent_of_the_mean_size": 3.4, "mean_absolute_difference_in_changes_between_members_as_percent_of_their_mean_size": 13.1}, "B2GP-PLYP-D3(BJ) against ωB97M-V": {"on_each_member's_sign": {"agree": 6, "disagree": 0}, "on_each_pair's_order": {"agree": 15, "disagree": 0}, "mean_difference": 0.085, "mean_absolute_difference_as_percent_of_the_mean_size": 3.0, "mean_absolute_difference_in_changes_between_members_as_percent_of_their_mean_size": 6.2}, "CCSD(T) against ωB97M-V": {"on_each_member's_sign": {"agree": 6, "disagree": 0}, "on_each_pair's_order": {"agree": 15, "disagree": 0}, "mean_difference": 0.005, "mean_absolute_difference_as_percent_of_the_mean_size": 1.8, "mean_absolute_difference_in_changes_between_members_as_percent_of_their_mean_size": 7.3}}}]}